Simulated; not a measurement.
{"formula": "YMgO(BO3)", "space_group": "Pnma", "property": "relaxed structure and formation energy", "method": {"name": "r²SCAN", "program": "dft", "known_error": "On oxides and halides in our tests, it missed measured formation enthalpies by 0.07 eV per atom and volumes by 1% on average. Its competing phases and elements may have used one too. Put on one zero, their energies agreed within 0.13 meV per atom in nine of ten, but about one magnetic run in fifty ended in another state."}, "notes": ["The hull is built from a list of measured and predicted phases of these elements, in the same method. Most of those were relaxed by a learned potential and then loosely by DFT, which in a few left the potential's cell as it was.", "In our tests the cohesive energies of 22 transition metals missed by 0.4 eV per atom on average, and a compound carries its elements' errors in proportion.", "A label such as O1 counts that element's sites, in the structure's order.", "Our list of phases has no other structure of this formula, so none was compared.", "The gap in r²SCAN is typically 20 to 30% too narrow, by our tests."], "values": {"formation_energy_eV_per_atom": -3.201, "energy_above_hull_meV_per_atom": 60, "cohesive_energy_eV_per_atom": 6.54, "band_gap_eV": 5.03, "gap_is_direct": true, "least_direct_gap_eV": 5.03, "density_g_per_cm3": 3.89, "volume_Å3_per_atom": 11.47, "magnetic_order": "none", "dimensions_of_bonding": 3, "is_polar": false, "nearest_neighbours_Å": {"B–O": 1.38, "Mg–O": 1.96, "Y–O": 2.16}, "neighbours": {"Mg": "6 O at 1.96 to 2.32 Å [MgO₆ octahedron, uneven bonds, angles 78 to 106°]", "Y": "7 O at 2.16 to 2.51 Å", "B": "3 O (1 at 1.38 and 2 at 1.39 Å)", "O1": "1 Mg at 1.96 Å and 3 Y (2 at 2.16 and 1 at 2.24 Å)", "O2 and O4": "1 B at 1.38 to 1.39 Å, 2 Mg at 2.17 to 2.32 Å and 1 Y at 2.28 to 2.51 Å", "O3": "1 B at 1.39 Å, 1 Mg at 2.07 Å and 2 Y at 2.44 Å"}, "shortest_distances_of_other_pairs_Å": {"Y–B": 2.8, "Mg–Y": 3.35, "Y–Y": 3.41, "Mg–Mg": 3.46}, "lowest_mixture_of_other_formulas": [{"formula": "YBO3", "space_group": "Cmcm", "share_of_atoms": 0.714, "formation_energy_eV_per_atom": -3.377, "structure_is_from": "the Materials Project"}, {"formula": "MgO", "space_group": "Fm-3m", "share_of_atoms": 0.286, "formation_energy_eV_per_atom": -2.973, "structure_is_from": "the Materials Project"}], "energy_above_that_mixture_meV_per_atom": 60}, "structure": {"cell": {"a": 9.782, "b": 3.459, "c": 9.491}, "sites": [["Mg", "4c", 0.0884, 0.25, 0.1953], ["Y", "4c", 0.1203, 0.25, 0.5925], ["B", "4c", 0.1764, 0.25, 0.8821], ["O", "4c", 0.0104, 0.25, 0.386], ["O", "4c", 0.0404, 0.25, 0.8436], ["O", "4c", 0.2169, 0.25, 0.0224], ["O", "4c", 0.2732, 0.25, 0.7745]], "relaxed_in": "r²SCAN", "before_relaxation": {"source": "a guess, made by putting other elements into a known structure and scaling its cell", "space_group": "Pnma", "cell": {"a": 10.003, "b": 3.466, "c": 9.209}, "sites": [["Mg", "4c", 0.0824, 0.25, 0.1691], ["Y", "4c", 0.1114, 0.25, 0.5887], ["B", "4c", 0.2012, 0.25, 0.8683], ["O", "4c", 0.0063, 0.25, 0.3852], ["O", "4c", 0.0682, 0.25, 0.8507], ["O", "4c", 0.2517, 0.25, 0.0003], ["O", "4c", 0.2771, 0.25, 0.7495]]}}, "notes_on_the_results": {"notes": ["DFT reaches this structure both by itself and after a learned potential has taken the relaxation's first steps. No distortion of lower symmetry was looked for, except any that an order of spins or orbitals brings, so the crystal may be unstable against one.", "Through its 6 O, Mg shares edges with 2 Mg and 4 Y, and corners with 1 Y and 5 B. Through its 7 O, Y shares edges with 4 Mg, 4 Y and 1 B, and corners with 1 Mg and 2 B. Through its 3 O, B shares an edge with 1 Y, and corners with 5 Mg and 2 Y.", "The formation energy is relative to hcp Y (ferromagnetic in r²SCAN, unlike the real metal; the moments lower that metal by about 40 meV per Y atom), hcp Mg, α-rhombohedral B and O₂ molecules.", "No moments survive from a start with parallel spins.", "The band gap is direct, at Γ."]}, "run_times": {"relaxation_and_ground_state": ["The learned potential PET-MAD, first guess at the structure, which DFT may not use (28 atoms): 14 s on 4 vCPUs (AMD EPYC).", "r²SCAN single point, 2 runs (28 atoms, 32 k-points, spin-polarised): 23 s each on 4 vCPUs (AMD EPYC).", "r²SCAN single point (28 atoms, 126 k-points): 10 s on 16 vCPUs (AMD EPYC).", "r²SCAN relaxation (28 atoms, 32 k-points, 6 steps): 12 s on 16 vCPUs (AMD EPYC).", "r²SCAN relaxation (28 atoms, 20 k-points, 7 steps): 24 s on 4 vCPUs (AMD EPYC).", "r²SCAN single point with band energies (28 atoms, 32 k-points, bands at 70 k-points): 11 s on 16 vCPUs (AMD EPYC).", "r²SCAN single point with band energies (28 atoms, 32 k-points, bands at 4 k-points): 18 s on 4 vCPUs (AMD EPYC).", "Together these used 16 vCPU-minutes."]}}